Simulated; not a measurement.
{"formula": "CrHfVO6", "space_group": "P4_2nm", "property": "band gap", "method": {"name": "HSE06, without phonons or spin–orbit coupling, but for the values that name the coupling", "program": "dft", "known_error": "In our tests on 44 magnetic insulators of 3d metals, HSE06 missed the measured gap, mostly an edge of absorption, by 0.7 eV on average, and was usually too wide."}, "notes": ["The least direct gap is taken within one spin.", "HSE06's band edges were sought on its k-mesh, at points where the ground state's bands lie at or near their edges, and where its own levels pointed to a narrower gap. So a place that symmetry doesn't fix is usually taken from those bands, and is only rough.", "That is with the moments along c, and is only an estimate, since a magnet's band edges may be other states in the two methods.", "Coordinates of k are in the reciprocal axes of the conventional cell.", "The remaining notes are on the crystal's structure and ground state.", "r²SCAN+U can choose the wrong magnetic order, or give one to a crystal that really has none."], "values": {"band_gap_eV": 2.01, "gap_type": "indirect", "valence_top_at": "near k = (0.5, 0.5, 0.17)", "conduction_bottom_at": "Γ", "least_direct_gap_eV": 2.1, "least_direct_gap_at": "near k = (0.5, 0.5, 0.17)", "band_gap_with_spin_orbit_eV": 2.01, "sizes_of_the_largest_moments_within_atomic_spheres_μB": {"Cr": 2.4, "V": 0.11}}, "structure": {"cell": {"a": 4.622, "c": 8.989}, "sites": [["Cr", "2a", 0, 0, 0], ["Hf", "2a", 0, 0, 0.3298], ["V", "2a", 0, 0, 0.6632], ["O", "4c", 0.1838, 0.1838, 0.8286], ["O", "4c", 0.1962, 0.1962, 0.5178], ["O", "4c", 0.2081, 0.2081, 0.1627]], "relaxed_in": "r²SCAN+U (U = 1 eV on Cr and 1 eV on V)", "starting_structure": "a calculated one from the Alexandria database"}, "ground_state": {"method": "r²SCAN+U", "program": "dft", "energy_above_hull_meV_per_atom": 95, "band_gap_eV": 0.86, "band_gap_with_spin_orbit_eV": 0.86, "magnetic_order": "ferromagnetic"}, "notes_on_the_results": {"notes": ["Both edges belong to the majority spin.", "Spin–orbit coupling doesn't change the gap in r²SCAN+U on this structure, and so is taken not to change HSE06's."]}, "run_times": {"this_property": ["HSE06 single point with band energies (18 atoms, 75 k-points, bands at 7 k-points, spin-polarised): 58 s on 16 vCPUs (AMD EPYC)."]}}